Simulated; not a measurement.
{"fragment": "Rh(CO)3", "formula": "RhC3O3", "covered_by": "O*, 4 in the cell, or 4.0 a nm²", "face": "Rh(111)", "about": "Part of a network of reactions for the thermal atomic layer deposition of Rh on itself. The slab was cut from the crystal at rev-vdW-DF2's lattice (a = 3.811 Å), and is 6.6 Å thick, with its lowest 50% of atoms held. In rev-vdW-DF2's tests of this slab with Cl, CO and an adatom, a finer k-mesh than the energies' moved an energy of adsorption by up to 0.01 eV (0.6%), a wider cell (where the site was the same) by 0.04 eV (2.1%), and more held layers by 0.06 eV (3.0%), where the percentages are of those energies' mean size. The clean slab has no moment in rev-vdW-DF2, but r²SCAN+rVV10 has a magnetic state that is 3 meV an atom lower, which isn't used.", "method": "Plane-wave PAW DFT in our DFT code. rev-vdW-DF2 made the structures and vibrations, from starts that learned potentials proposed, and r²SCAN+rVV10, optB88-vdW and RPBE are single points on those structures. optB88-vdW is close kin to rev-vdW-DF2, so their agreement shows little. RPBE has no dispersion, so it binds large fragments too weakly, to the slab and to each other. A star marks what is adsorbed. Energies are electronic, with no zero-point energy unless they say so. PET-MAD ran with D3 dispersion. The slab is Rh64, with its lowest 32 atoms held, in a cell of 1.01 nm² by 25 Å, with a dipole correction. Its k-mesh is 2×2 shifted for structures and 3×3 shifted for energies, which are extrapolated from a Gaussian smearing of 0.2 eV. Each energy had a search for lower electronic states. rev-vdW-DF2's also tested for a magnet, and the other methods have spin only where it found one. In a bond or a structure the slab's atoms are marked (s) and the layer's (l), and z is from the slab's highest atom under the layer alone. Atoms count as bonded within 1.22 times the sum of their covalent radii plus 0.1 Å, and hollows of different stacking aren't told apart. Wavenumbers are with the slab held still, so by the reduced mass the stretch of a bond to one of its atoms is too low, by up to about half where that atom is much the lighter. The layer is held still too, so the stretch of a heavy atom's bond to one of its light atoms can be several times too low. The layer's copies are spectators, and whatever the equation names is added to them. Every structure has that same count, which stay whole on the slab but are arranged anew, and its energy is taken against the layer alone, as its own search arranged it, which needn't be the lowest way. What is added can squeeze the spectators into the rest of a small cell, which can cost more than on a wide face at this coverage. Only a metal atom that is added, bare or in a complex, may bond to spectators, and not if one of its ligands is their like. Any other bond to one counts as another species, and so as another step. Whether such a layer would form, or last at a process's temperature, isn't tested here.", "the_layer_alone_in_rev-vdW-DF2": {"copies_by_their_bonds": {"O to 3 Rh": 4}}, "known_errors": ["Against 9 binding energies of H, O and small molecules on Ru, Rh and Ir, derived from measurements, the mean absolute error was 0.33 eV (29% of the mean size) in rev-vdW-DF2, 0.49 (43%) in r²SCAN+rVV10, 0.33 (29%) in optB88-vdW and 0.29 (25%) in RPBE. In rev-vdW-DF2, all of them were too strong. RPBE's error is mostly that of NH₃ and two alkanes, which it binds too weakly or not at all. In rev-vdW-DF2, 7 differences between them of over 0.2 eV (0.61 on average) were 25% off, and 100% had the right sign. So rev-vdW-DF2 missed our pass mark (0.2 eV and 25%, with differences under 50% off and 85% right in sign). Trends between faces are barely tested. No measured case had a halogen, a precursor or a large ligand, or was on Mo or a compound.", "In all 26 whole reactions that were checked against tabulated enthalpies (of metal halides, carbonyls and RuO₄), all four methods put the way from the gaseous precursor to the film too far uphill, by a mean 1.6 to 1.9 eV a molecule (47% to 57% of the mean size). Their spread doesn't show this error, and how it's shared among the steps is unknown.", "That check is of clean faces. Among spectators only two values were checked, water's binding among O on Ru and CO's barrier to burning among O on Rh (with 0.44 of a layer, against the measured 0.5), and the mean absolute error was 0.18 eV (20% of the mean size) in rev-vdW-DF2, 0.33 (37%) in r²SCAN+rVV10, 0.18 (21%) in optB88-vdW and 0.27 (30%) in RPBE. These are too few for a pass.", "A lower arrangement may exist. A fragment that is no step's reactant has seldom had such a start.", "Of 161 random states and tops on covered faces, a search twice as long from another seed found one lower by over 0.1 eV for 29 (18%), by 1.12 eV at most, and only a higher one for 25. It found one for 1 of the 2 that had none.", "In 14 random cases with no spin in the narrower cells, VASP's r²SCAN+rVV10 gave the saddles' heights over their two ends within 0.008 eV of this program's on average (1.0% of their mean size), and 0.04 eV at worst."], "search": "The learned potential PET-MAD relaxed 56 starts, and then 32 changes to the lowest. Some were set aside, as it broke up (1 start). Another learned potential relaxed the lowest again. DFT relaxed 5 of the proposed structures.", "reaction": "Rh(solid) + 3 CH4(g) + 3 H2O(g) → Rh(CO)3* + 9 H2(g)", "its_energy_eV": {"covered": {"rev-vdW-DF2": 3.9, "r²SCAN+rVV10": 4.24, "optB88-vdW": 3.72, "RPBE": 5.36, "range": "1.64 eV, 38% of their mean size (0.52 eV without RPBE)", "signs": "agree"}, "clean": {"rev-vdW-DF2": 3.37, "r²SCAN+rVV10": 3.69, "optB88-vdW": 3.19, "RPBE": 4.69}}, "rise_from_the_clean_face_eV": {"rev-vdW-DF2": 0.53, "r²SCAN+rVV10": 0.55, "optB88-vdW": 0.53, "RPBE": 0.67, "range": "0.14 eV, 25% of their mean size (0.02 eV without RPBE)", "signs": "agree"}, "in_rev-vdW-DF2": {"bonded": "Rh to 3 Rh; C to 1 Rh (×2); C to 3 Rh", "bonded_on_the_clean_face": "Rh to 3 Rh; C to 1 Rh (×2); C to 3 Rh", "bonds_to_the_slab_Å": {"Rh1–Rh(s)": [2.55, 2.69, 2.81], "C2–Rh(s)": [2.01], "C4–Rh(s)": [2.0, 2.05, 2.1], "C6–Rh(s)": [1.97]}, "own_bonds_Å": {"Rh1–C2": 1.96, "C2–O3": 1.18, "Rh1–O5": 2.21, "C4–O5": 1.23, "Rh1–C6": 2.01, "C6–O7": 1.18}, "bader_charge_e": -0.39, "bader_charges_e": {"Rh1": 0.47, "C2": 0.84, "O3": -1.05, "C4": 0.59, "O5": -1.06, "C6": 0.87, "O7": -1.05}, "work_function_eV": {"the_layer_alone": 5.92, "with_it": 6.04}, "wavenumbers_cm-1": "57 68 80 109 166 186 210 219 273 351 363 371 384 403 416 435 457 509 1489 1820 1840", "to_the_nearest_spectators_Å": ["O7–O(l) 3.05", "C2–O(l) 3.15", "Rh1–O(l) 3.84"], "structure_Å": "Rh1 0.00 0.00 2.17; C2 -0.37 1.93 2.08; O3 -0.49 2.76 2.90; C4 0.98 -2.27 1.30; O5 0.85 -2.01 2.50; C6 -1.93 -0.56 2.04; O7 -2.62 -0.68 2.98; Rh(s) -1.77 -0.65 0.08; Rh(s) 0.94 -0.70 -0.10; Rh(s) -0.36 1.67 0.09; Rh(s) -0.38 -3.05 -0.02; Rh(s) 2.31 -3.01 0.01; O(l) -4.59 -2.19 1.20; O(l) -3.12 3.20 1.24; O(l) 3.63 0.84 1.26"}, "notes_on_the_results": {"doubts": ["Rh(CO)3* has a ligand that touches its Rh only by another atom than the usual C, which is 2.62 Å away.", "Rh(CO)3* on the clean face has a ligand that touches its Rh only by another atom than the usual C, which is 2.65 Å away."]}, "run_times": ["a search for a fragment's layers with the learned potential PET-MAD (84 atoms): 712 s on 16 vCPUs (AMD EPYC).", "anneals by molecular dynamics, and relaxations with a learned potential, and not DFT (68 atoms): 103 s on one shared H100.", "relaxations with a learned potential, and not DFT, 2 runs (68 to 75 atoms): 1 s each on one shared H100.", "rev-vdW-DF2 relaxation of a slab in our DFT code, 10 runs (68 to 75 atoms): 27 to 413 s each on 16 vCPUs (AMD EPYC, Intel Xeon).", "rev-vdW-DF2 single point on a slab in our DFT code, with a search for lower electronic states, 4 runs (68 to 75 atoms): 29 to 533 s each on 16 vCPUs (AMD EPYC).", "a search for a fragment's poses with the learned potential PET-MAD (71 atoms): 614 s on 16 vCPUs (AMD EPYC).", "a search for a fragment's poses among spectators with the learned potential PET-MAD (75 atoms): 249 s on 16 vCPUs (AMD EPYC).", "r²SCAN+rVV10 single point on a slab in our DFT code, with a search for lower electronic states, 2 runs (68 to 75 atoms): 209 to 210 s each on 16 vCPUs (AMD EPYC).", "optB88-vdW single point on a slab in our DFT code, with a search for lower electronic states, 2 runs (68 to 75 atoms): 75 to 78 s each on 16 vCPUs (AMD EPYC).", "RPBE single point on a slab in our DFT code, with a search for lower electronic states, 2 runs (68 to 75 atoms): 45 to 71 s each on 16 vCPUs (AMD EPYC).", "rev-vdW-DF2 force constants of an adsorbate by finite differences in our DFT code, 2 runs (75 atoms): 411 to 505 s each on 16 vCPUs (AMD EPYC)."]}